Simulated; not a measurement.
{"formula": "DyNi4As2", "space_group": "P4_2/mnm", "property": "optical response and colour of a metal", "method": {"name": "r²SCAN", "program": "our DFT code", "known_error": "In our tests on 21 metals, its reflectance near 633 nm missed the measured one by 4 percentage points in the median, but by 19 to 28 in copper, TiN and AuAl₂, and in an earlier test by 38 in VN."}, "notes": ["The spectrum is that of independent particles, without local fields or spin–orbit coupling. The free electrons' damping isn't calculated, but taken as 0.1 eV. The transitions between bands are smeared by 0.1 eV, and their lifetimes, which would smooth peaks and dips, are left out.", "A reflectance is a flat surface's at normal incidence, and the colour is that of its mirror reflection in daylight. They and ε are means over polarisations. The film is free-standing and has that mean ε, and the sunlight is AM1.5G. The sphere is far smaller than the wavelength, and a value for a range is a mean over photon energy.", "The 4f electrons of Dy are held in the core, so every transition from or to them is missing.", "The lowest plasmon is taken as the first energy at which ε₁ rises through zero with an ε₂ under 2, or under 5 if that zero is sharp. The strongest peak of energy loss can lie far higher. Over 8 eV ε₁ often grazes zero, so the plasmon can be many eV wide, and another zero could have counted. Its energy hasn't been tested against measurement.", "The remaining notes are on the crystal's structure and ground state.", "Dy is calculated as trivalent, with its 4f electrons held in the core, so their moment and levels are left out. Its PAW file is pslibrary's, regenerated with an added f projector that was set by agreement with VASP."], "structure": {"cell": {"a": 7.201, "c": 3.73}, "sites": [["Dy", "2a", 0, 0, 0], ["Ni", "8i", 0.1538, 0.5876, 0], ["As", "4f", 0.2816, 0.2816, 0]], "relaxed_in": "r²SCAN", "starting_structure": "a calculated one from the Materials Project"}, "values": {"unscreened_plasma_energy_of_free_electrons_eV": 2.94, "least_unscreened_plasma_energy_over_polarisations_eV": 2.56, "polarisation_of_plasmon_and_onset": "along c", "lowest_plasmon_eV": 18.79, "interband_onset_eV": null, "reflectance_percent": {"450 nm": 43, "550 nm": 47, "633 nm": 53, "650 nm": 53}, "permittivity_at_633_nm": {"ε1": -2.3, "ε2": 15}, "interband_ε2": {"0.5 eV": 95, "0.75 eV": 55, "1 eV": 27, "1.25 eV": 24, "1.5 eV": 19, "2 eV": 14, "3 eV": 9.6, "5 eV": 8.8}, "plasmonic_quality_−ε1/ε2_at_633_nm": 0.16, "colour_CIELAB": {"L*": 75, "a*": 3, "b*": 5, "C*": 6}, "sunlight_absorbed_by_an_opaque_piece_percent": 44, "daylight_through_a_10_nm_film_percent": 34, "width_of_hyperbolic_range_eV": 0.0, "absorption_of_a_small_sphere_in_water_um2_per_um3": {"400 to 700 nm": 21, "700 to 1350 nm": 6.6}, "mean_interband_ε2_from_800_to_2500_nm": 40}, "ground_state": {"method": "r²SCAN", "program": "our DFT code", "energy_above_hull_meV_per_atom": 5, "magnetic_order_without_4f_moments": "none"}, "notes_on_the_results": {"notes": ["The free electrons' plasma energy is 2.94 eV (2.6 across c and 3.6 along c). The plasmon is given for light polarised along c, where the crystal conducts best. That polarisation's ε₁ first rises through zero at 2.30 eV, but with an ε₂ of 8.9 that is too damped to count as a plasmon. The lowest zero that is sharp, or has little loss, is the plasmon at 18.79 eV.", "Up to 8 eV, the mean ε₂ of the transitions between bands has a local peak of 9.4 at 5.2 eV. For light polarised along c, the ε₂ of the transitions between bands is already over 1 at 0.3 eV, the lowest energy that is looked at, so no onset is given. A clear window, in which it stays under 1 just above the plasmon, is looked for only where the plasmon lies under 5 eV.", "At 633 nm, depending on the polarisation, it reflects 51% across c and 57% along c, a contrast of 6 points.", "Between 0.5 and 5 eV, a small sphere of it in water absorbs with its most prominent peak at 3.80 eV, where its cross-section for each volume is 41 μm² per μm³ and ε is 0.68 + 7.2i for the polarisation that absorbs most. The sphere's plasmon needs ε₁ near −3.5 and a small ε₂.", "From 2.31 eV to 3.01 eV, ε₁ is negative for one polarisation and positive for another, and that is the widest of several such stretches. But to count as hyperbolic it has to be larger in size than ε₂ in both, and no such range is 0.05 eV wide. Within that stretch it comes nearest at 2.36 eV, where ε is −1.3 + 13i across c and 0.88 + 8.8i along c."]}, "run_times": {"this_property": ["Our DFT code, r²SCAN single point with independent-particle optics (14 atoms, 300 k-points, 111 empty bands, k·p interpolation between the k-points): 39 min on 4 vCPUs (AMD EPYC)."]}}